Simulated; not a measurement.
{"formula": "Rh3PdGa4", "space_group": "Pmmm", "property": "plasma frequency and Fermi velocity", "method": {"name": "r²SCAN", "program": "The DFT code and BoltzTraP2 26.3.1", "known_error": "In our tests on 28 metals, its plasma frequencies missed the measured ones by 13% in the median and were mostly too high, most of all in the magnets Fe and FeSn, at 1.7 and 2.6 times the measured."}, "notes": ["BoltzTraP2 interpolated the bands from 306 irreducible k-points. The sums over the Fermi surface are at 300 K, without spin–orbit coupling. The plasma frequency is Drude's, unscreened. All electrons are taken to have one mean free path λ, which isn't calculated. Correlations that make electrons heavier are left out."], "structure": {"cell": {"a": 2.955, "b": 4.317, "c": 8.652}, "sites": [["Rh", "1a", 0, 0, 0], ["Rh", "2r", 0, 0.5, 0.2494], ["Pd", "1c", 0, 0, 0.5], ["Ga", "1f", 0.5, 0.5, 0], ["Ga", "1h", 0.5, 0.5, 0.5], ["Ga", "2s", 0.5, 0, 0.245]], "relaxed_in": "r²SCAN", "starting_structure": "a calculated one from the Alexandria database"}, "values": {"plasma_frequency_eV": 5.06, "rms_fermi_velocity_1e5_m_per_s": 4.74, "resistivity_times_mean_free_path_1e-16_ohm_m2": 11.7, "lowest_plasma_frequency_eV": 4.71, "highest_plasma_frequency_eV": 5.44, "resistivity_times_mean_free_path_along_best_axis_1e-16_ohm_m2": 9.87, "resistivity_times_mean_free_path_along_worst_axis_1e-16_ohm_m2": 14.7}, "ground_state": {"method": "r²SCAN", "program": "dft", "energy_above_hull_meV_per_atom": 51, "magnetic_order": "none"}, "notes_on_the_results": {"notes": ["The plasma frequency is 5.44 eV along b, 5.01 along c and 4.71 along a, with a root mean square of 5.06. On their own k-mesh, these sums have 0.60 states per eV and atom at the Fermi level.", "The resistivity times λ is 9.87 × 10⁻¹⁶ Ω m² along b, 11.6 along c and 14.7 along a, with a harmonic mean of 11.7."]}, "run_times": {"this_property": ["r²SCAN single point with band energies (8 atoms, 420 k-points, bands at 130 k-points): 25 s on 4 vCPUs (AMD EPYC).", "r²SCAN single point with band energies, 2 runs (8 atoms, 420 k-points): 9 s (bands at 306 k-points) and 14 s (bands at 320 k-points) on 16 vCPUs (AMD EPYC).", "BoltzTraP2, band interpolation and Boltzmann transport, 2 runs (8 atoms, 6 bands): 12 s (130 irreducible k-points) and 16 s (306 irreducible k-points) on 4 vCPUs (AMD EPYC).", "Together these used 9.7 vCPU-minutes."]}}